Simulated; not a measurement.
{"formula": "BaYb2CuO5", "space_group": "Pnma", "property": "a calculation that gave no result", "of": "relaxed structure and ground state", "method": {"name": "vdW-DF2", "program": "VASP 6.6.1", "in_general": "The crystal is relaxed with density functional theory in VASP, a plane-wave PAW code, using vdW-DF2, a nonlocal van der Waals functional, with spin. DFT starts from a learned potential's guess (PET-MAD or PET-OMat) where that lies near the starting structure, and from the starting structure too where the guess goes far. A few collinear magnetic orders are tried wherever a moment survives, and the relaxation keeps the starting symmetry unless such an order lowers it. All this is at 0 K, for perfectly ordered crystals, without zero-point energy, spin–orbit coupling or a Hubbard U. VASP gives the energies, forces and stresses, and our own optimiser moves the atoms and the cell, with the stress corrected for the finite cutoff."}, "notes": ["Its times may leave out other runs that it had begun."], "structure": {"relaxed_in": null, "starting_structure": "a measured one from the Crystallography Open Database", "before_relaxation": {"space_group": "Pnma", "cell": {"a": 12.065, "b": 5.615, "c": 7.057}, "sites": [["Ba", "4c", 0.0952, 0.25, 0.0708], ["Yb", "4c", 0.2116, 0.25, 0.6176], ["Yb", "4c", 0.4262, 0.25, 0.8972], ["Cu", "4c", 0.3406, 0.25, 0.2874], ["O", "4c", 0.3989, 0.25, 0.5847], ["O", "8d", 0.0671, 0.5065, 0.6649], ["O", "8d", 0.2279, 0.0025, 0.3594]]}}, "notes_on_the_results": {"notes": ["It was stopped before it finished."]}, "run_times": {"this_calculation": ["The learned potential PET-MAD, first guess at the structure, which DFT may not use (36 atoms): 11 s on 4 vCPUs (Intel Xeon).", "VASP, vdW-DF2 single point (36 atoms, 12 k-points, spin-polarised, light settings): 87 min on 32 vCPUs (Intel Xeon).", "The learned potential PET-OMat, finite-difference Hessian to precondition DFT's relaxation (36 atoms): 12 s on 4 vCPUs (Intel Xeon).", "VASP, vdW-DF2 relaxation, unfinished (36 atoms, 40 k-points, spin-polarised): 5.0 h on 32 vCPUs (AMD EPYC).", "Together these used 206 vCPU-hours."]}}